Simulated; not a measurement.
{"formula": "Fr6BaCl8", "space_group": "Fm-3m", "property": "spin–orbit splittings at the band edges", "method": {"name": "r²SCAN with spin–orbit coupling", "program": "dft", "known_error": "In our tests on 11 semiconductors with no atom heavier than tellurium, r²SCAN's split-off energies were typically 5% under the measured ones (in Carrier and Wei, arXiv:cond-mat/0403409), while its gaps are usually too narrow, and its spin splittings have had only one test against measurement (Sakano et al., arXiv:1205.3005)."}, "notes": ["The bands, and so the gap, were made self-consistent with spin–orbit coupling, with no atom moved.", "The crystal has an inversion, which with time reversal keeps every level twofold, so no band's spins are split.", "The remaining notes are on the crystal's structure and ground state.", "Nearly all the compounds of Fr from which the hull is built are copies of like elements' compounds, so a missing competing phase is likelier than usual.", "The gap of a halide in r²SCAN+rVV10 is typically 25 to 35% too narrow, by our tests.", "With spin–orbit coupling a gap in r²SCAN+rVV10 is usually too narrow, so it needn't be nearer the real one than the gap without."], "caution": "Some of these results are doubtful; see the notes after them.", "values": {"r²SCAN_gap_without_the_coupling_eV": 5.11, "r²SCAN_gap_with_the_coupling_eV": 4.95, "valence_top_at": "Γ", "conduction_bottom_at": "Γ", "valence_spin_splitting_meV": 0, "valence_spin_splitting_coefficient_α_eV_Å": 0, "conduction_spin_splitting_meV": 0, "conduction_spin_splitting_coefficient_α_eV_Å": 0}, "structure": {"cell": {"a": 14.084}, "sites": [["Fr", "24d", 0, 0.25, 0.25], ["Ba", "4a", 0, 0, 0], ["Cl", "8c", 0.25, 0.25, 0.25], ["Cl", "24e", 0.2172, 0, 0]], "relaxed_in": "r²SCAN+rVV10", "starting_structure": "a guess, made by putting other elements into another crystal's structure, with its cell estimated from like compounds, by learned potentials and a fit to DFT's volumes"}, "ground_state": {"method": "r²SCAN+rVV10", "program": "dft", "energy_above_hull_meV_per_atom": 69, "magnetic_order": "none"}, "notes_on_the_results": {"notes": ["Without the coupling, the valence edge at Γ is a threefold level. With it, the second pair of levels there lies 33 meV lower than the first, and the third 33 meV lower. The closest fit to one threefold level has a split-off energy of 33 meV, with the reverse of the coupling's sign in p orbitals. That doesn't count as a value, since without the coupling another level lies only 148 meV beyond it, and may be among those pairs.", "Without the coupling, the conduction edge isn't a threefold level that lies clear of the other bands, so it gets no split-off energy."]}, "run_times": {"this_property": ["r²SCAN single point, 2 runs (15 atoms): 21 s (16 k-points) and 35 s (4×4×4 k-mesh) on 4 vCPUs (Intel Xeon).", "r²SCAN single point with band energies (15 atoms, 16 k-points, bands at 22 k-points): 21 s on 16 vCPUs (Intel Xeon).", "r²SCAN single point with band energies (15 atoms, 16 k-points, bands at 2 k-points): 24 s on 4 vCPUs (Intel Xeon).", "r²SCAN+SOC single point with band energies (15 atoms, 16 k-points, with a search for the band edges over many further k-points): 6.0 min on 16 vCPUs (Intel Xeon).", "Together these used 1.8 vCPU-hours."]}}